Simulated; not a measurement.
{"series": "Gases splitting across Zn–O in amorphous ZnSnO₃", "what_changes": "the gas", "about": "These values are gathered from the members' own records, and the series may have further members that aren't given here. A pair of members is compared in the methods that have both. The methods disagree on it if two put it in opposite orders, each by more than any stated margin, and it's otherwise too close to tell if one is within that margin. Signs are counted likewise. A percentage is null where the mean size is within the margin. Agreement between methods doesn't show that they're right.", "quantities": [{"quantity": "the lowest top over the free gas, in eV", "methods_and_checks": ["Plane-wave PAW DFT in VASP 6.6.1, at Γ, in periodic amorphous cells with no surface, which a learned potential quenched or annealed and DFT relaxed. The learned potential PET-MAD searched the bonds, and r²SCAN+rVV10 repeated a few. The other methods are single points at its structures. A molecule H–Y splits across a bond M–X, to give M–Y and X–H. It reacts, with no second one to help it, and energies have no zero-point term. A top is a path's highest saddle, and its barrier counts from the lowest minimum found before it, inside the film. A lowest value is among the few bonds that DFT repeated, and a typical one is a mean over about three near the potential's median. Energies over the free gas include the strain of making room in a cell of fixed volume, which a surface would spare, and which can outweigh the bonds' own energies in a dense film or for a large molecule. At a metal, Y usually ends among several cations, of which M is only one and needn't be the nearest, so a film's different bonds can give much the same products. In a silicate X may have no second Si, so that the reaction there cuts no bridge between two Si. These reactions missed our thin check against measurements: the lowest energies of reaction were about 1.1 eV (530%) too low, the measured ones lay between our lowest and typical ones, and one of three orders was wrong. In small molecules all four functionals put such tops about 0.2 eV (15%) under CCSD(T)'s, so their agreement doesn't bound the error. A typical value is also unsure by about 0.2 eV (11 to 27%), from the choice of bonds. In films with a metal, a harder search moved values by up to 0.4 eV (about half their size), and a large molecule's typical ones by far more."], "members": [{"member": "H₂", "note": "Of the 6 bonds studied, the molecule falls apart from a start with the bond already open at 1. The lowest start from which it falls apart lies about 1.7 eV over the free gas, in r²SCAN+rVV10. With the gas taken from the path's start, the film relaxes to a form 0.22 eV over its first, so energies over the bare film may be too high by as much, and the barrier off by as much.", "r²SCAN+rVV10": 0.76, "r²SCAN": 0.89, "rev-vdW-DF2": 0.89, "PBE0-D3(BJ)": 0.74}, {"member": "NH₃", "note": "It isn't known whether the film goes back to what it was once the gas is taken away. The path's stretches weren't all joined by saddles' own descents, so it may have a further hump. The path's own end is only 0.01 eV under its top, so the way on to the products' lowest form may pass higher.", "r²SCAN+rVV10": 0.67, "r²SCAN": 0.99, "rev-vdW-DF2": 1.11, "PBE0-D3(BJ)": 0.59}, {"member": "H₂O", "note": "With the gas taken from the path's start, the film relaxes to a form 0.67 eV over its first, so energies over the bare film may be too high by as much, and the barrier off by as much.", "r²SCAN+rVV10": -0.07, "r²SCAN": 0.2, "rev-vdW-DF2": 0.35, "PBE0-D3(BJ)": 0.04}, {"member": "HF", "note": "Of the 5 bonds studied, the molecule falls apart from a start with the bond already open at 4 and falls apart with no barrier once it's put there at 1. The lowest start from which it falls apart lies about 0.3 eV under the free gas, in r²SCAN+rVV10."}, {"member": "HCl", "note": "Of the 4 bonds studied, the molecule falls apart with no barrier once it's put there at 1 and falls apart from a start with the bond already open at 3. The lowest start from which it falls apart lies about 1.1 eV over the free gas, in r²SCAN+rVV10. By the potential, the molecule splits at another bond first at 3 of 16 random bonds, so it may have easier ways to react."}], "agreement": {"margin": 0.1, "all methods": {"on_each_member's_sign": {"agree": 2, "disagree": 0, "too_close_to_tell": 1}, "on_each_pair's_order": {"agree": 2, "disagree": 1}}, "r²SCAN against r²SCAN+rVV10": {"on_each_member's_sign": {"agree": 2, "disagree": 0, "too_close_to_tell": 1}, "on_each_pair's_order": {"agree": 2, "disagree": 0, "too_close_to_tell": 1}, "mean_difference": 0.24, "mean_absolute_difference_as_percent_of_the_mean_size": 48.0, "mean_absolute_difference_in_changes_between_members_as_percent_of_their_mean_size": 22.9}, "rev-vdW-DF2 against r²SCAN+rVV10": {"on_each_member's_sign": {"agree": 2, "disagree": 0, "too_close_to_tell": 1}, "on_each_pair's_order": {"agree": 2, "disagree": 0, "too_close_to_tell": 1}, "mean_difference": 0.33, "mean_absolute_difference_as_percent_of_the_mean_size": 66.0, "mean_absolute_difference_in_changes_between_members_as_percent_of_their_mean_size": 37.3}, "PBE0-D3(BJ) against r²SCAN+rVV10": {"on_each_member's_sign": {"agree": 2, "disagree": 0, "too_close_to_tell": 1}, "on_each_pair's_order": {"agree": 2, "disagree": 0, "too_close_to_tell": 1}, "mean_difference": 0.00333, "mean_absolute_difference_as_percent_of_the_mean_size": 14.0, "mean_absolute_difference_in_changes_between_members_as_percent_of_their_mean_size": 22.9}}}, {"quantity": "the barrier at the bond with the lowest top, in eV", "methods_and_checks": ["Plane-wave PAW DFT in VASP 6.6.1, at Γ, in periodic amorphous cells with no surface, which a learned potential quenched or annealed and DFT relaxed. The learned potential PET-MAD searched the bonds, and r²SCAN+rVV10 repeated a few. The other methods are single points at its structures. A molecule H–Y splits across a bond M–X, to give M–Y and X–H. It reacts, with no second one to help it, and energies have no zero-point term. A top is a path's highest saddle, and its barrier counts from the lowest minimum found before it, inside the film. A lowest value is among the few bonds that DFT repeated, and a typical one is a mean over about three near the potential's median. Energies over the free gas include the strain of making room in a cell of fixed volume, which a surface would spare, and which can outweigh the bonds' own energies in a dense film or for a large molecule. At a metal, Y usually ends among several cations, of which M is only one and needn't be the nearest, so a film's different bonds can give much the same products. In a silicate X may have no second Si, so that the reaction there cuts no bridge between two Si. These reactions missed our thin check against measurements: the lowest energies of reaction were about 1.1 eV (530%) too low, the measured ones lay between our lowest and typical ones, and one of three orders was wrong. In small molecules all four functionals put such tops about 0.2 eV (15%) under CCSD(T)'s, so their agreement doesn't bound the error. A typical value is also unsure by about 0.2 eV (11 to 27%), from the choice of bonds. In films with a metal, a harder search moved values by up to 0.4 eV (about half their size), and a large molecule's typical ones by far more."], "members": [{"member": "H₂", "note": "Of the 6 bonds studied, the molecule falls apart from a start with the bond already open at 1. With the gas taken from the path's start, the film relaxes to a form 0.22 eV over its first, so energies over the bare film may be too high by as much, and the barrier off by as much.", "r²SCAN+rVV10": 0.34, "r²SCAN": 0.34, "rev-vdW-DF2": 0.31, "PBE0-D3(BJ)": 0.37}, {"member": "NH₃", "note": "It isn't known whether the film goes back to what it was once the gas is taken away. The path's stretches weren't all joined by saddles' own descents, so it may have a further hump. The path's own end is only 0.01 eV under its top, so the way on to the products' lowest form may pass higher.", "r²SCAN+rVV10": 0.59, "r²SCAN": 0.6, "rev-vdW-DF2": 0.55, "PBE0-D3(BJ)": 0.6}, {"member": "H₂O", "note": "With the gas taken from the path's start, the film relaxes to a form 0.67 eV over its first, so energies over the bare film may be too high by as much, and the barrier off by as much.", "r²SCAN+rVV10": 0.46, "r²SCAN": 0.47, "rev-vdW-DF2": 0.48, "PBE0-D3(BJ)": 0.48}, {"member": "HF", "note": "Of the 5 bonds studied, the molecule falls apart from a start with the bond already open at 4 and falls apart with no barrier once it's put there at 1."}, {"member": "HCl", "note": "Of the 4 bonds studied, the molecule falls apart with no barrier once it's put there at 1 and falls apart from a start with the bond already open at 3. By the potential, the molecule splits at another bond first at 3 of 16 random bonds, so it may have easier ways to react."}], "agreement": {"margin": 0.1, "all methods": {"on_each_member's_sign": {"agree": 3, "disagree": 0}, "on_each_pair's_order": {"agree": 2, "disagree": 0, "too_close_to_tell": 1}}, "r²SCAN against r²SCAN+rVV10": {"on_each_member's_sign": {"agree": 3, "disagree": 0}, "on_each_pair's_order": {"agree": 3, "disagree": 0}, "mean_difference": 0.00667, "mean_absolute_difference_as_percent_of_the_mean_size": 1.4, "mean_absolute_difference_in_changes_between_members_as_percent_of_their_mean_size": 4.0}, "rev-vdW-DF2 against r²SCAN+rVV10": {"on_each_member's_sign": {"agree": 3, "disagree": 0}, "on_each_pair's_order": {"agree": 2, "disagree": 0, "too_close_to_tell": 1}, "mean_difference": -0.0167, "mean_absolute_difference_as_percent_of_the_mean_size": 6.5, "mean_absolute_difference_in_changes_between_members_as_percent_of_their_mean_size": 24.0}, "PBE0-D3(BJ) against r²SCAN+rVV10": {"on_each_member's_sign": {"agree": 3, "disagree": 0}, "on_each_pair's_order": {"agree": 3, "disagree": 0}, "mean_difference": 0.02, "mean_absolute_difference_as_percent_of_the_mean_size": 4.3, "mean_absolute_difference_in_changes_between_members_as_percent_of_their_mean_size": 8.0}}}, {"quantity": "the lowest energy of reaction, in eV", "methods_and_checks": ["Plane-wave PAW DFT in VASP 6.6.1, at Γ, in periodic amorphous cells with no surface, which a learned potential quenched or annealed and DFT relaxed. The learned potential PET-MAD searched the bonds, and r²SCAN+rVV10 repeated a few. The other methods are single points at its structures. A molecule H–Y splits across a bond M–X, to give M–Y and X–H. It reacts, with no second one to help it, and energies have no zero-point term. A top is a path's highest saddle, and its barrier counts from the lowest minimum found before it, inside the film. A lowest value is among the few bonds that DFT repeated, and a typical one is a mean over about three near the potential's median. Energies over the free gas include the strain of making room in a cell of fixed volume, which a surface would spare, and which can outweigh the bonds' own energies in a dense film or for a large molecule. At a metal, Y usually ends among several cations, of which M is only one and needn't be the nearest, so a film's different bonds can give much the same products. In a silicate X may have no second Si, so that the reaction there cuts no bridge between two Si. These reactions missed our thin check against measurements: the lowest energies of reaction were about 1.1 eV (530%) too low, the measured ones lay between our lowest and typical ones, and one of three orders was wrong. In small molecules all four functionals put such tops about 0.2 eV (15%) under CCSD(T)'s, so their agreement doesn't bound the error. A typical value is also unsure by about 0.2 eV (11 to 27%), from the choice of bonds. In films with a metal, a harder search moved values by up to 0.4 eV (about half their size), and a large molecule's typical ones by far more."], "members": [{"member": "H₂", "note": "H₂ might instead reduce the cations, with both H on O, which wasn't searched, and may end far lower.", "r²SCAN+rVV10": 0.21, "r²SCAN": 0.35, "rev-vdW-DF2": 0.38, "PBE0-D3(BJ)": 0.21}, {"member": "NH₃", "r²SCAN+rVV10": 0.09, "r²SCAN": 0.46, "rev-vdW-DF2": 0.38, "PBE0-D3(BJ)": 0.2}, {"member": "H₂O", "note": "M and X stay bonded.", "r²SCAN+rVV10": -0.42, "r²SCAN": -0.1, "rev-vdW-DF2": -0.2, "PBE0-D3(BJ)": -0.15}, {"member": "HF", "note": "M and X stay bonded. With the gas taken from the path's start, the film relaxes to a form 0.23 eV over its first, so energies over the bare film may be too high by as much.", "r²SCAN+rVV10": -1.72, "r²SCAN": -1.52, "rev-vdW-DF2": -1.21, "PBE0-D3(BJ)": -1.65}, {"member": "HCl", "note": "With the gas taken from the path's start, the film relaxes to a form 0.23 eV over its first, so energies over the bare film may be too high by as much.", "r²SCAN+rVV10": -0.62, "r²SCAN": -0.23, "rev-vdW-DF2": -0.16, "PBE0-D3(BJ)": -0.8}], "agreement": {"margin": 0.1, "all methods": {"on_each_member's_sign": {"agree": 3, "disagree": 0, "too_close_to_tell": 2}, "on_each_pair's_order": {"agree": 8, "disagree": 1, "too_close_to_tell": 1}}, "r²SCAN against r²SCAN+rVV10": {"on_each_member's_sign": {"agree": 3, "disagree": 0, "too_close_to_tell": 2}, "on_each_pair's_order": {"agree": 9, "disagree": 1}, "mean_difference": 0.284, "mean_absolute_difference_as_percent_of_the_mean_size": 46.4, "mean_absolute_difference_in_changes_between_members_as_percent_of_their_mean_size": 14.7}, "rev-vdW-DF2 against r²SCAN+rVV10": {"on_each_member's_sign": {"agree": 4, "disagree": 0, "too_close_to_tell": 1}, "on_each_pair's_order": {"agree": 8, "disagree": 0, "too_close_to_tell": 2}, "mean_difference": 0.33, "mean_absolute_difference_as_percent_of_the_mean_size": 53.9, "mean_absolute_difference_in_changes_between_members_as_percent_of_their_mean_size": 20.1}, "PBE0-D3(BJ) against r²SCAN+rVV10": {"on_each_member's_sign": {"agree": 4, "disagree": 0, "too_close_to_tell": 1}, "on_each_pair's_order": {"agree": 9, "disagree": 0, "too_close_to_tell": 1}, "mean_difference": 0.054, "mean_absolute_difference_as_percent_of_the_mean_size": 20.6, "mean_absolute_difference_in_changes_between_members_as_percent_of_their_mean_size": 22.1}}}, {"quantity": "a typical top over the free gas, in eV", "methods_and_checks": ["Plane-wave PAW DFT in VASP 6.6.1, at Γ, in periodic amorphous cells with no surface, which a learned potential quenched or annealed and DFT relaxed. The learned potential PET-MAD searched the bonds, and r²SCAN+rVV10 repeated a few. The other methods are single points at its structures. A molecule H–Y splits across a bond M–X, to give M–Y and X–H. It reacts, with no second one to help it, and energies have no zero-point term. A top is a path's highest saddle, and its barrier counts from the lowest minimum found before it, inside the film. A lowest value is among the few bonds that DFT repeated, and a typical one is a mean over about three near the potential's median. Energies over the free gas include the strain of making room in a cell of fixed volume, which a surface would spare, and which can outweigh the bonds' own energies in a dense film or for a large molecule. At a metal, Y usually ends among several cations, of which M is only one and needn't be the nearest, so a film's different bonds can give much the same products. In a silicate X may have no second Si, so that the reaction there cuts no bridge between two Si. These reactions missed our thin check against measurements: the lowest energies of reaction were about 1.1 eV (530%) too low, the measured ones lay between our lowest and typical ones, and one of three orders was wrong. In small molecules all four functionals put such tops about 0.2 eV (15%) under CCSD(T)'s, so their agreement doesn't bound the error. A typical value is also unsure by about 0.2 eV (11 to 27%), from the choice of bonds. In films with a metal, a harder search moved values by up to 0.4 eV (about half their size), and a large molecule's typical ones by far more."], "members": [{"member": "H₂", "note": "It's over 3 bonds. M and X stay bonded at 1 of them. A doubt at one of them: The path's own end is only 0.16 eV under its top, so the way on to the products' lowest form may pass higher. A doubt at one of them: It isn't known whether the film goes back to what it was once the gas is taken away. The path's stretches weren't all joined by saddles' own descents, so it may have a further hump. A doubt at one of them: The path's stretches weren't all joined by saddles' own descents, so it may have a further hump.", "r²SCAN+rVV10": 1.69, "r²SCAN": 1.82, "rev-vdW-DF2": 1.77, "PBE0-D3(BJ)": 1.73}, {"member": "NH₃", "note": "It's over 3 bonds. A doubt at one of them: With the gas taken from the path's start, the film relaxes to a form 0.21 eV over its first, so energies over the bare film may be too high by as much, and the barrier off by as much. A doubt at one of them: It isn't known whether the film goes back to what it was once the gas is taken away.", "r²SCAN+rVV10": 1.68, "r²SCAN": 2.03, "rev-vdW-DF2": 1.97, "PBE0-D3(BJ)": 1.7}, {"member": "H₂O", "note": "It's over 3 bonds. A doubt at one of them: It isn't known whether the film goes back to what it was once the gas is taken away. The path's stretches weren't all joined by saddles' own descents, so it may have a further hump. A doubt at one of them: It isn't known whether the film goes back to what it was once the gas is taken away.", "r²SCAN+rVV10": 1.26, "r²SCAN": 1.56, "rev-vdW-DF2": 1.55, "PBE0-D3(BJ)": 1.4}, {"member": "HF", "note": "Of the 3 typical bonds studied, the molecule falls apart from a start with the bond already open at 2 and falls apart with no barrier once it's put there at 1."}, {"member": "HCl", "note": "Of the 2 typical bonds studied, the molecule falls apart with no barrier once it's put there at 1 and falls apart from a start with the bond already open at 1."}], "agreement": {"margin": 0.1, "all methods": {"on_each_member's_sign": {"agree": 3, "disagree": 0}, "on_each_pair's_order": {"agree": 2, "disagree": 0, "too_close_to_tell": 1}}, "r²SCAN against r²SCAN+rVV10": {"on_each_member's_sign": {"agree": 3, "disagree": 0}, "on_each_pair's_order": {"agree": 2, "disagree": 0, "too_close_to_tell": 1}, "mean_difference": 0.26, "mean_absolute_difference_as_percent_of_the_mean_size": 16.8, "mean_absolute_difference_in_changes_between_members_as_percent_of_their_mean_size": 51.2}, "rev-vdW-DF2 against r²SCAN+rVV10": {"on_each_member's_sign": {"agree": 3, "disagree": 0}, "on_each_pair's_order": {"agree": 2, "disagree": 0, "too_close_to_tell": 1}, "mean_difference": 0.22, "mean_absolute_difference_as_percent_of_the_mean_size": 14.3, "mean_absolute_difference_in_changes_between_members_as_percent_of_their_mean_size": 48.8}, "PBE0-D3(BJ) against r²SCAN+rVV10": {"on_each_member's_sign": {"agree": 3, "disagree": 0}, "on_each_pair's_order": {"agree": 2, "disagree": 0, "too_close_to_tell": 1}, "mean_difference": 0.0667, "mean_absolute_difference_as_percent_of_the_mean_size": 4.3, "mean_absolute_difference_in_changes_between_members_as_percent_of_their_mean_size": 27.9}}}, {"quantity": "a typical energy of reaction, in eV", "methods_and_checks": ["Plane-wave PAW DFT in VASP 6.6.1, at Γ, in periodic amorphous cells with no surface, which a learned potential quenched or annealed and DFT relaxed. The learned potential PET-MAD searched the bonds, and r²SCAN+rVV10 repeated a few. The other methods are single points at its structures. A molecule H–Y splits across a bond M–X, to give M–Y and X–H. It reacts, with no second one to help it, and energies have no zero-point term. A top is a path's highest saddle, and its barrier counts from the lowest minimum found before it, inside the film. A lowest value is among the few bonds that DFT repeated, and a typical one is a mean over about three near the potential's median. Energies over the free gas include the strain of making room in a cell of fixed volume, which a surface would spare, and which can outweigh the bonds' own energies in a dense film or for a large molecule. At a metal, Y usually ends among several cations, of which M is only one and needn't be the nearest, so a film's different bonds can give much the same products. In a silicate X may have no second Si, so that the reaction there cuts no bridge between two Si. These reactions missed our thin check against measurements: the lowest energies of reaction were about 1.1 eV (530%) too low, the measured ones lay between our lowest and typical ones, and one of three orders was wrong. In small molecules all four functionals put such tops about 0.2 eV (15%) under CCSD(T)'s, so their agreement doesn't bound the error. A typical value is also unsure by about 0.2 eV (11 to 27%), from the choice of bonds. In films with a metal, a harder search moved values by up to 0.4 eV (about half their size), and a large molecule's typical ones by far more."], "members": [{"member": "H₂", "note": "It's over 3 bonds. M and X stay bonded at 1 of them. A doubt at one of them: It isn't known whether the film goes back to what it was once the gas is taken away.", "r²SCAN+rVV10": 1.22, "r²SCAN": 1.37, "rev-vdW-DF2": 1.22, "PBE0-D3(BJ)": 1.29}, {"member": "NH₃", "note": "It's over 3 bonds. A doubt at one of them: With the gas taken from the path's start, the film relaxes to a form 0.21 eV over its first, so energies over the bare film may be too high by as much, and the barrier off by as much. A doubt at one of them: It isn't known whether the film goes back to what it was once the gas is taken away.", "r²SCAN+rVV10": 1.08, "r²SCAN": 1.42, "rev-vdW-DF2": 1.43, "PBE0-D3(BJ)": 1.03}, {"member": "H₂O", "note": "It's over 3 bonds. A doubt at one of them: It isn't known whether the film goes back to what it was once the gas is taken away. A doubt at one of them: It isn't known whether the film goes back to what it was once the gas is taken away.", "r²SCAN+rVV10": 0.57, "r²SCAN": 0.87, "rev-vdW-DF2": 0.88, "PBE0-D3(BJ)": 0.74}, {"member": "HF", "note": "It's over 3 bonds. The potential found a path of this reaction's own at only 10 of 16 random bonds. M and X stay bonded at 2 of them. A doubt at one of them: With the gas taken from the path's start, the film relaxes to a form 0.21 eV over its first, so energies over the bare film may be too high by as much.", "r²SCAN+rVV10": -0.15, "r²SCAN": 0.06, "rev-vdW-DF2": 0.28, "PBE0-D3(BJ)": 0.03}, {"member": "HCl", "note": "It's over 2 bonds. The potential found a path of this reaction's own at only 10 of 16 random bonds. M and X stay bonded at 1 of them. A doubt at one of them: It isn't known whether the film goes back to what it was once the gas is taken away. A doubt at one of them: It isn't known whether the film goes back to what it was once the gas is taken away.", "r²SCAN+rVV10": 0.54, "r²SCAN": 0.92, "rev-vdW-DF2": 1.05, "PBE0-D3(BJ)": 0.37}], "agreement": {"margin": 0.1, "all methods": {"on_each_member's_sign": {"agree": 4, "disagree": 1}, "on_each_pair's_order": {"agree": 8, "disagree": 2}}, "r²SCAN against r²SCAN+rVV10": {"on_each_member's_sign": {"agree": 4, "disagree": 0, "too_close_to_tell": 1}, "on_each_pair's_order": {"agree": 8, "disagree": 0, "too_close_to_tell": 2}, "mean_difference": 0.276, "mean_absolute_difference_as_percent_of_the_mean_size": 38.8, "mean_absolute_difference_in_changes_between_members_as_percent_of_their_mean_size": 18.0}, "rev-vdW-DF2 against r²SCAN+rVV10": {"on_each_member's_sign": {"agree": 4, "disagree": 1}, "on_each_pair's_order": {"agree": 8, "disagree": 1, "too_close_to_tell": 1}, "mean_difference": 0.32, "mean_absolute_difference_as_percent_of_the_mean_size": 44.9, "mean_absolute_difference_in_changes_between_members_as_percent_of_their_mean_size": 34.8}, "PBE0-D3(BJ) against r²SCAN+rVV10": {"on_each_member's_sign": {"agree": 4, "disagree": 0, "too_close_to_tell": 1}, "on_each_pair's_order": {"agree": 9, "disagree": 0, "too_close_to_tell": 1}, "mean_difference": 0.04, "mean_absolute_difference_as_percent_of_the_mean_size": 18.0, "mean_absolute_difference_in_changes_between_members_as_percent_of_their_mean_size": 28.0}}}]}